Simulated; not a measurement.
{"formula": "Hf4GeC3", "space_group": "P6_3/mmc", "property": "electric field gradients and quadrupole couplings", "method": {"name": "r²SCAN", "program": "dft", "known_error": "In our tests on 74 crystals, 83 quadrupole couplings of various elements lay typically 10% from the measured ones, and within 25% four times in five, though small ones can be far off."}, "notes": ["The gradients are for atoms at rest. Vzz is the tensor's principal value of largest size. A coupling is the size of eQVzz/h, for the isotope's tabulated quadrupole moment Q (Stone, IAEA, INDC(NDS)-0833, 2021). A site's number counts its element's sites in the structure's order.", "Spin–orbit coupling is left out, which can move the gradients at and beside Hf. In our tests it moved some heavy elements' by next to nothing, and Bi's in Bi₂Se₃ by over half."], "values": {"sites": {"Hf1": {"Vzz_1e21_V_per_m2": 6.41, "asymmetry": 0.0, "isotope": "177Hf", "quadrupole_coupling_size_MHz": 522, "highest_NQR_line_MHz": 112}, "Hf2": {"Vzz_1e21_V_per_m2": 0.2, "asymmetry": 0.0, "isotope": "177Hf", "quadrupole_coupling_size_MHz": 16.3, "highest_NQR_line_MHz": 3.49}, "Ge": {"Vzz_1e21_V_per_m2": -19.6, "asymmetry": 0.0, "Vzz_axis": "along c", "isotope": "73Ge", "quadrupole_coupling_size_MHz": 92.7, "highest_NQR_line_MHz": 15.4}, "C1": {"Vzz_1e21_V_per_m2": 0.49, "asymmetry": 0.0}, "C2": {"Vzz_1e21_V_per_m2": 0.35, "asymmetry": 0.0}}}, "structure": {"cell": {"a": 3.306, "c": 23.977}, "sites": [["Hf", "4e", 0, 0, 0.162], ["Hf", "4f", "1/3", "2/3", 0.0539], ["Ge", "2c", "1/3", "2/3", 0.25], ["C", "2a", 0, 0, 0], ["C", "4f", "1/3", "2/3", 0.6135]], "relaxed_in": "r²SCAN", "starting_structure": "a guess, made by putting other elements into another crystal's structure, and relaxing or resizing it with learned potentials"}, "ground_state": {"method": "r²SCAN", "program": "dft", "energy_above_hull_meV_per_atom": 0, "magnetic_order": "none"}, "notes_on_the_results": {"notes": ["By Löwdin's projections, Ge's p orbital along the axis of Vzz holds 1.22 electrons, and the two across it 0.86 each on average. These counts move charge from anions to cations, so they compare only between sites with like neighbours, and to about 0.03 electron. In our tests such counts followed large changes of a gradient, but not always those of about 10%.", "At Hf1, Hf2, C1 and C2, a coarser mesh of k-points may change the gradient by up to a quarter, or by 0.04 × 10²¹ V/m² where it is small."]}, "run_times": {"this_property": ["r²SCAN single point with electric field gradients, 2 runs (16 atoms): 9 s (675 k-points) and 21 s (1,083 k-points) on 16 vCPUs.", "r²SCAN single point (16 atoms, 675 k-points): 11 s on 16 vCPUs (AMD EPYC).", "Together these used 11 vCPU-minutes."]}}